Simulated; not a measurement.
{"material": "amorphous SiO₂/largely crystalline HfO₂ with an oxide layer of 75% Ge and 25% Th", "family": "dipole layers between amorphous silica and largely crystalline hafnia", "design": {"dopant": "Ge", "codopant": "Th", "share": 25}, "added_cations_1e14_per_cm2": {"Ge": 5.44, "Th": 1.81}, "method": "Learned potentials made this structure. NEP89 quenched the two films, and PET-MAD relaxed them, and then, with every mass set to 25 u, melted the middle of the stack at 5000 K, held it at 3200 K for 4.5 ps, cooled it to 1400 K in 9 ps and then to 100 K, and relaxed it. r²SCAN at 500 eV (PAW, Γ point, dipole correction) then relaxed it for up to 12 steps, towards 0.12 eV/Å. Atoms tagged 0 stayed where the potentials put them, and those tagged 2 moved as one body. The undoped stacks' and crystalline oxides' values were calculated beforehand in the DFT code, with the same PAW files. A threshold shift is the vacuum step of a blank, which is the same stack with a layer of HfO₂, less this stack's.", "check_against_measurements": "This method missed its check: for six elements, differences between mean shifts were 0.32 V off, where 0.25 was allowed and predicting no change gives 0.44. That supports a large change's direction, and not its size. The other quantities are unchecked. No measured shift was compared for Ge. No measured shift was compared for Th.", "limits": "There is no silicon channel, gate metal or fixed charge, and the layer was put at the interface by hand. The potentials have no explicit long-range electrostatics. PET-MAD's energies favour large dipoles more than r²SCAN's do, so it probably exaggerates differences between layers. The slab's free faces can set its gap. The melt's height is fixed by an assumed volume for each oxide, which the added thickness mostly repeats.", "note": "This is one small glass. Its step scatters from glass to glass by 0.6 to 1.2 V, depending on the layer, so only the mean of many is a prediction. A state's shares are as the DFT code divides it among the atoms, and another division would give other shares.", "zero_of_the_shifts": "The blank only adds HfO₂ to HfO₂, which should shift nothing, yet its vacuum step lies 0.26 ± 0.05 V from that of the stack with no layer, for an unknown cause. So the zero of these shifts is unsure by about that much, and those from the blank were mostly more negative than the measured ones. This layer's mean shift is negative from the blank and positive from the stack with no layer, so the calculation doesn't show which way it moves a threshold.", "threshold_shift_of_all_cells_V": {"mean": -0.106, "standard_error": 0.07, "cells": 124, "mean_from_the_stack_with_no_layer": 0.166}, "r2SCAN": {"vacuum_step_hafnia_less_silica_eV": -0.131, "slab_gap_eV": 3.19, "highest_filled_state_shares": {"O": 0.95, "Si": 0.0, "Hf": 0.05, "Ge": 0.0, "Th": 0.0}, "lowest_empty_state_shares": {"O": 0.59, "Si": 0.06, "Hf": 0.04, "Ge": 0.22, "Th": 0.1}, "threshold_shift_V": -0.785, "largest_force_left_eV_per_angstrom": 0.075, "dopants": {"Ge": {"effective_coordination_number": 3.96, "oxygen_bond_angstrom": 1.756, "share_of_its_oxygens_on_Si": 0.48, "share_of_its_oxygens_on_Hf": 0.38}, "Th": {"effective_coordination_number": 4.77, "oxygen_bond_angstrom": 2.29, "share_of_its_oxygens_on_Si": 0.08, "share_of_its_oxygens_on_Hf": 1.0}}, "Si_O_Si_bridges": 40, "oxygens_on_one_Si": 16, "O_O_bonds": 0}, "structure_from_the_learned_potentials": {"cell_angstrom": [10.5, 10.5, 30.0], "elements": "O O O O O O O O O O Si O O Si O Si O Si Si Si O O Si O Si Si O O O O O O O O O Si Si Si Si O O O O Si Si Si Si O O O O O O Si O Si Si Si O Si Si O O O Si O O O O O O O O O Hf O O Hf O O O O Hf Hf O Hf Hf O O O O O O O Hf Hf Hf O O O Hf O O O O Hf O O O O O Hf Hf O O O O Hf O O O Hf Hf O O Hf Hf O O O Hf O Hf O O Hf Hf O Hf O Hf O O O Ge O O O O Ge O O O Ge O O O Ge Ge Th O Th Ge O O O O O", "tags": "111111010110011001101100110001111110100000001100101011010100010101000000212212122222111121121111122112211112221212222211212122112222211111212211111111111111111111111111", "positions_angstrom": [[10.344, 6.493, 13.846], [2.934, 2.344, 14.472], [9.363, 10.171, 11.079], [1.298, 0.486, 10.347], [9.965, 5.284, 11.481], [7.637, 0.707, 12.96], [4.453, 9.65, 7.121], [9.549, 1.835, 17.8], [8.537, 1.467, 6.673], [8.219, 7.012, 10.758], [3.471, 5.732, 12.307], [7.376, 3.233, 5.36], [0.946, 4.693, 7.362], [3.597, 2.674, 13.014], [5.723, 0.086, 10.941], [6.876, 3.673, 9.283], [5.668, 2.308, 6.885], [8.324, 1.166, 16.998], [1.398, 2.084, 10.697], [7.638, 4.477, 6.401], [7.63, 4.564, 10.383], [6.964, 2.114, 9.766], [7.037, 1.801, 6.145], [3.736, 7.984, 9.18], [10.172, 2.774, 13.126], [10.396, 10.295, 9.87], [4.227, 7.091, 6.774], [0.634, 2.072, 6.953], [2.06, 8.692, 7.255], [7.565, 8.86, 12.384], [3.885, 4.274, 12.884], [4.105, 5.893, 10.819], [7.752, 1.942, 15.695], [0.032, 2.416, 11.568], [0.651, 4.033, 13.482], [10.15, 5.696, 7.385], [7.053, 7.532, 11.7], [1.544, 3.213, 7.691], [5.978, 0.838, 9.532], [6.539, 0.26, 5.768], [0.088, 8.867, 9.087], [5.784, 6.479, 8.75], [7.687, 3.846, 7.899], [4.573, 2.698, 8.011], [2.831, 2.833, 16.029], [4.799, 7.027, 9.91], [0.469, 8.68, 7.505], [9.09, 5.178, 6.26], [5.724, 7.912, 10.88], [5.279, 3.87, 8.925], [5.318, 9.54, 13.766], [10.352, 9.984, 6.729], [2.649, 2.293, 11.73], [8.669, 10.0, 12.504], [9.738, 0.863, 8.86], [0.457, 5.457, 12.74], [5.798, 6.813, 7.143], [8.878, 5.608, 10.341], [4.536, 1.378, 8.966], [9.944, 0.983, 7.259], [3.575, 8.362, 7.591], [1.872, 5.914, 12.155], [6.461, 5.6, 6.314], [10.458, 1.58, 14.17], [6.073, 9.755, 6.984], [6.144, 8.177, 20.494], [9.519, 5.755, 8.878], [6.605, 8.215, 6.832], [3.15, 3.108, 7.35], [6.627, 10.364, 8.4], [1.504, 2.949, 9.278], [10.481, 7.232, 6.988], [4.675, 1.497, 22.823], [2.707, 8.192, 20.418], [1.172, 8.218, 24.213], [1.17, 9.472, 22.629], [2.636, 5.162, 18.608], [6.421, 5.633, 23.112], [10.149, 4.251, 18.757], [1.175, 6.746, 22.825], [6.421, 4.258, 24.582], [8.169, 9.474, 22.63], [9.922, 5.635, 23.112], [4.674, 2.966, 24.214], [2.924, 0.268, 20.929], [0.046, 10.352, 15.113], [9.043, 8.3, 17.78], [9.822, 5.32, 21.023], [8.172, 6.749, 22.822], [10.201, 8.116, 21.003], [3.91, 8.78, 17.945], [1.175, 4.22, 22.633], [5.536, 7.524, 15.556], [6.326, 5.321, 20.742], [1.089, 9.494, 20.467], [4.493, 9.242, 20.519], [1.987, 8.78, 17.23], [2.924, 1.818, 24.64], [2.922, 4.259, 24.591], [8.935, 10.226, 16.468], [10.088, 2.177, 19.701], [9.917, 1.82, 24.64], [2.924, 7.07, 24.64], [7.351, 4.77, 18.102], [4.938, 5.807, 17.913], [8.126, 4.926, 19.91], [9.371, 4.176, 15.811], [6.422, 9.51, 24.588], [8.173, 1.502, 22.814], [4.672, 6.748, 22.821], [4.697, 2.902, 19.691], [9.92, 0.384, 23.113], [2.982, 1.422, 19.076], [6.421, 7.067, 24.639], [9.922, 7.07, 24.638], [4.678, 9.473, 22.628], [4.669, 4.221, 22.631], [2.922, 0.384, 23.112], [8.08, 2.783, 20.022], [8.604, 9.601, 19.202], [1.171, 1.496, 22.829], [4.528, 4.9, 19.897], [4.674, 8.218, 24.212], [10.208, 0.562, 20.867], [2.922, 9.511, 24.581], [8.172, 2.968, 24.209], [6.343, 1.658, 19.683], [6.41, 0.317, 21.034], [8.172, 4.226, 22.627], [6.427, 1.817, 24.637], [8.171, 8.218, 24.214], [9.921, 4.261, 24.584], [6.424, 0.381, 23.112], [3.046, 5.524, 21.014], [0.713, 5.656, 16.676], [6.707, 6.029, 16.745], [8.147, 8.468, 20.711], [8.557, 6.937, 19.288], [1.172, 2.969, 24.217], [6.975, 0.908, 17.869], [2.923, 5.631, 23.117], [9.917, 9.511, 24.585], [0.094, 8.288, 16.077], [1.513, 2.566, 19.689], [0.069, 4.034, 17.061], [1.694, 10.416, 18.63], [4.994, 1.816, 12.995], [9.785, 9.51, 13.547], [3.462, 4.342, 16.0], [5.913, 0.361, 12.654], [6.731, 4.662, 15.263], [3.54, 1.845, 17.114], [3.849, 6.978, 13.285], [5.323, 7.698, 13.848], [6.538, 6.703, 13.005], [8.62, 3.31, 13.336], [1.878, 10.109, 15.771], [10.23, 6.605, 15.567], [7.99, 3.521, 14.96], [1.074, 6.197, 20.057], [4.827, 0.266, 19.062], [5.495, 9.603, 16.914], [3.322, 5.702, 17.083], [8.623, 6.76, 16.288], [1.276, 2.89, 16.559], [2.745, 7.134, 16.333], [6.952, 8.19, 17.513], [0.573, 8.083, 18.585]]}, "structure_after_r2SCAN": {"cell_angstrom": [10.5, 10.5, 30.0], "elements": "O O O O O O O O O O Si O O Si O Si O Si Si Si O O Si O Si Si O O O O O O O O O Si Si Si Si O O O O Si Si Si Si O O O O O O Si O Si Si Si O Si Si O O O Si O O O O O O O O O Hf O O Hf O O O O Hf Hf O Hf Hf O O O O O O O Hf Hf Hf O O O Hf O O O O Hf O O O O O Hf Hf O O O O Hf O O O Hf Hf O O Hf Hf O O O Hf O Hf O O Hf Hf O Hf O Hf O O O Ge O O O O Ge O O O Ge O O O Ge Ge Th O Th Ge O O O O O", "tags": "111111010110011001101100110001111110100000001100101011010100010101000000212212122222111121121111122112211112221212222211212122112222211111212211111111111111111111111111", "positions_angstrom": [[10.444, 6.656, 13.731], [2.986, 2.473, 14.399], [9.325, 10.187, 11.035], [1.294, 0.491, 10.362], [9.989, 5.354, 11.436], [7.654, 0.76, 12.936], [4.453, 9.65, 7.121], [9.66, 2.137, 17.637], [8.537, 1.467, 6.673], [8.207, 7.046, 10.729], [3.504, 5.81, 12.267], [7.376, 3.233, 5.36], [0.946, 4.693, 7.362], [3.638, 2.758, 12.945], [5.74, 0.093, 10.936], [6.876, 3.673, 9.283], [5.668, 2.308, 6.885], [8.462, 1.412, 16.844], [1.414, 2.097, 10.691], [7.638, 4.477, 6.401], [7.631, 4.578, 10.374], [6.965, 2.115, 9.759], [7.037, 1.801, 6.145], [3.736, 7.984, 9.18], [10.209, 2.916, 13.068], [10.399, 10.299, 9.869], [4.227, 7.091, 6.774], [0.634, 2.072, 6.953], [2.06, 8.692, 7.255], [7.622, 8.879, 12.434], [3.923, 4.351, 12.817], [4.194, 5.934, 10.81], [7.82, 2.177, 15.572], [0.055, 2.476, 11.529], [0.722, 4.151, 13.395], [10.15, 5.696, 7.385], [7.067, 7.599, 11.685], [1.544, 3.213, 7.691], [5.978, 0.838, 9.532], [6.539, 0.26, 5.768], [0.088, 8.867, 9.087], [5.784, 6.479, 8.75], [7.687, 3.846, 7.899], [4.573, 2.698, 8.011], [2.936, 3.056, 15.922], [4.841, 7.081, 9.908], [0.469, 8.68, 7.505], [9.09, 5.178, 6.26], [5.769, 8.011, 10.828], [5.279, 3.87, 8.925], [5.317, 9.631, 13.706], [10.352, 9.984, 6.729], [2.688, 2.325, 11.682], [8.694, 10.057, 12.493], [9.738, 0.863, 8.86], [0.514, 5.571, 12.659], [5.798, 6.813, 7.143], [8.865, 5.639, 10.335], [4.536, 1.378, 8.966], [9.944, 0.983, 7.259], [3.575, 8.362, 7.591], [1.919, 5.993, 12.028], [6.461, 5.6, 6.314], [10.5, 1.742, 14.122], [6.073, 9.755, 6.984], [6.26, 8.538, 20.327], [9.519, 5.755, 8.878], [6.605, 8.215, 6.832], [3.15, 3.108, 7.35], [6.627, 10.364, 8.4], [1.504, 2.949, 9.278], [10.481, 7.232, 6.988], [4.784, 1.892, 22.637], [2.798, 8.537, 20.292], [1.282, 8.613, 24.026], [1.28, 9.867, 22.443], [2.759, 5.361, 18.47], [6.531, 6.028, 22.926], [10.237, 4.539, 18.615], [1.284, 7.141, 22.639], [6.53, 4.654, 24.396], [8.278, 9.869, 22.444], [10.032, 6.03, 22.926], [4.784, 3.361, 24.028], [3.053, 0.625, 20.748], [0.206, 10.506, 15.007], [9.154, 8.56, 17.648], [9.929, 5.66, 20.851], [8.281, 7.144, 22.636], [10.306, 8.428, 20.858], [4.05, 9.001, 17.878], [1.285, 4.616, 22.446], [5.569, 7.669, 15.501], [6.429, 5.675, 20.592], [1.185, 9.805, 20.316], [4.591, 9.562, 20.341], [2.139, 9.016, 17.134], [3.034, 2.214, 24.454], [3.031, 4.655, 24.405], [9.106, 10.486, 16.337], [10.175, 2.481, 19.548], [10.027, 2.215, 24.454], [3.034, 7.465, 24.454], [7.469, 5.015, 17.986], [5.057, 6.033, 17.798], [8.227, 5.217, 19.805], [9.489, 4.39, 15.666], [6.531, 9.905, 24.402], [8.282, 1.897, 22.628], [4.782, 7.144, 22.635], [4.788, 3.185, 19.543], [10.029, 0.779, 22.927], [3.084, 1.739, 18.944], [6.53, 7.463, 24.453], [10.032, 7.465, 24.452], [4.788, 9.868, 22.441], [4.779, 4.616, 22.445], [3.031, 0.779, 22.926], [8.175, 3.085, 19.872], [8.771, 9.886, 19.049], [1.281, 1.892, 22.643], [4.636, 5.18, 19.792], [4.783, 8.613, 24.026], [10.303, 0.884, 20.709], [3.032, 9.906, 24.395], [8.282, 3.363, 24.022], [6.45, 1.978, 19.478], [6.518, 0.69, 20.848], [8.282, 4.621, 22.44], [6.536, 2.212, 24.451], [8.281, 8.614, 24.027], [10.03, 4.657, 24.398], [6.534, 0.776, 22.926], [3.171, 5.912, 20.841], [0.838, 5.861, 16.528], [6.832, 6.289, 16.656], [8.27, 8.792, 20.576], [8.637, 7.234, 19.141], [1.282, 3.365, 24.03], [7.13, 1.128, 17.728], [3.033, 6.027, 22.931], [10.027, 9.906, 24.399], [0.229, 8.496, 15.952], [1.596, 2.86, 19.522], [0.17, 4.255, 16.935], [1.827, 10.697, 18.465], [5.04, 1.908, 12.932], [9.873, 9.64, 13.487], [3.559, 4.567, 15.844], [5.935, 0.439, 12.627], [6.832, 4.915, 15.174], [3.695, 2.089, 16.977], [3.838, 7.073, 13.24], [5.312, 7.787, 13.813], [6.496, 6.764, 12.955], [8.671, 3.476, 13.239], [2.056, 10.289, 15.628], [10.343, 6.819, 15.452], [8.069, 3.762, 14.867], [1.196, 6.476, 19.887], [4.944, 0.563, 18.862], [5.58, 9.903, 16.795], [3.453, 5.913, 16.958], [8.741, 6.988, 16.158], [1.394, 3.107, 16.472], [2.862, 7.358, 16.245], [7.083, 8.494, 17.323], [0.706, 8.333, 18.449]]}, "run_times": ["melt and quench of 2 cells with the learned potential PET-MAD, 64 runs (168 atoms): 2,076 to 5,942 s each on 4 vCPUs (AMD EPYC, Intel Xeon).", "r²SCAN relaxation, 127 runs (168 atoms): 163 to 1,431 s each on 16 vCPUs (AMD EPYC, Intel Xeon).", "HSE06 single point, 4 runs (168 atoms): 518 to 877 s each on 16 vCPUs (AMD EPYC, Intel Xeon)."]}